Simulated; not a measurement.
{"formula": "CdMn2Br6", "space_group": "P-31m", "property": "band gap and magnetic moments under pressure", "method": {"name": "r²SCAN+U+rVV10 (U = 1.7 eV on Mn), from cells of slightly less and more volume with the shape and atoms relaxed, at 0 K", "program": "dft", "known_error": "In our tests of r²SCAN on nine mostly stiff crystals without moments, the gap's dE/d ln V was on average 1.0 eV from the measured one and its dE/dP 7 meV per GPa, though a soft crystal's error per GPa can be many times that, and those tests say nothing of a magnet's slopes."}, "notes": ["Its molecules, chains or layers are only weakly bound to one another, so the modulus, and any slope per GPa, is rough.", "The remaining notes are on the crystal's structure and ground state.", "In our tests on five chlorides and bromides, the gap in r²SCAN with a U was up to 1.5 eV too narrow.", "r²SCAN+U+rVV10 can choose the wrong magnetic order, or give one to a crystal that really has none."], "caution": "Some of these results are doubtful; see the notes after them.", "structure": {"cell": {"a": 6.758, "c": 6.264}, "sites": [["Cd", "1a", 0, 0, 0], ["Mn", "2c", "1/3", "2/3", 0], ["Br", "6k", 0.3418, 0, 0.2449]], "relaxed_in": "r²SCAN+U+rVV10 (U = 1.7 eV on Mn)", "starting_structure": "a calculated one, made by putting other elements into a structure from the Materials Project or the Crystallography Open Database and relaxing it with the learned potential PET-OMat"}, "values": {"gap_slope_with_pressure_meV_per_GPa": -0.3, "gap_slope_with_log_volume_eV": 0.01, "least_direct_gap_slope_with_log_volume_eV": 0.01, "log_moment_slope_with_log_volume": 0.02, "hydrostatic_bulk_modulus_GPa": 19.3}, "ground_state": {"method": "r²SCAN+U+rVV10", "program": "dft", "energy_above_hull_meV_per_atom": 2, "band_gap_eV": 3.41, "magnetic_order": "antiferromagnetic"}, "notes_on_the_results": {"notes": ["With 2% less and more volume (steps of 0.02 in ln V), and the shape and atoms relaxed, in the same magnetic order, the pressure changes by +0.43 and −0.34 GPa, which is a bulk modulus of 19.3 GPa. Each 1% of volume changes a by 0.16% and c by 0.68%.", "The r²SCAN+U+rVV10 gap changes by 0 meV when squeezed and by +1 meV when stretched, so dE/d ln V is 0.01 eV and dE/dP is −0.3 meV per GPa.", "The gap stays direct, so the least direct gap has nearly the same slope.", "The integral of the spin density's size, which is 1.11 μB per atom, changes by −0.03% when squeezed and by +0.03% when stretched, so d ln m/d ln V is 0.02.", "A slope of under 1 eV in the volume is within the method's error, so even its sign is unsure."]}, "run_times": {"this_property": ["r²SCAN+U+rVV10 relaxation in a fixed cell, 5 runs (18 atoms, 75 k-points, spin-polarised): from 13 s to 40 s (both of those: 2 steps) on 16 vCPUs (Intel Xeon), summing to 1.8 min.", "r²SCAN+U+rVV10 single point with band energies, 3 runs (18 atoms, 75 k-points, bands at 18 k-points, spin-polarised): 11 to 41 s each on 16 vCPUs (Intel Xeon), summing to 76 s.", "Together these used 49 vCPU-minutes."]}}